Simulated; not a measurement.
{"formula": "NH4Br", "space_group": "P4/nmm", "property": "relaxed structure and formation energy", "method": {"name": "r²SCAN+rVV10", "program": "dft", "known_error": "On molecular and organic crystals with hydrogen in our tests, none with a Hubbard U, it put 14 formation energies 0.1 eV per atom below their measured enthalpies, and made volumes 5% too small, on average. Its competing phases and elements may have used any of our builds. Put on one zero, their energies agreed within 0.13 meV per atom in nine of ten, but about one magnetic run in fifty ended in another state."}, "notes": ["A learned potential took the relaxation's first steps, and DFT finished it. No distortion of lower symmetry was looked for, except any that an order of spins or orbitals brings, so the crystal may be unstable against one.", "The hull is built from a list of measured and predicted phases of these elements, in the same method. Most of those were relaxed by a learned potential and then loosely by DFT, which in a few left the potential's cell as it was.", "The formation energy leaves out zero-point energy, which matters with so much hydrogen, and in our tests those of compounds rich in N–H bonds lay 0.06 to 0.19 eV per atom below their measured enthalpies.", "The cohesive energy is relative to free atoms, and not to free molecules.", "In a crystal of molecules, the gap in r²SCAN+rVV10 was typically 35 to 45% narrower than by G₀W₀ in our tests."], "structure": {"origin_choice": 2, "cell": {"a": 5.664, "c": 4.016}, "sites": [["N", "2a", 0.75, 0.25, 0], ["H", "8i", 0.25, 0.601, 0.1482], ["Br", "2c", 0.25, 0.25, 0.4785]], "relaxed_in": "r²SCAN+rVV10", "before_relaxation": {"source": "a calculated one from the Materials Project", "space_group": "P4/nmm", "origin_choice": 2, "cell": {"a": 5.715, "c": 4.107}, "sites": [["N", "2a", 0.75, 0.25, 0], ["H", "8i", 0.25, 0.6022, 0.1453], ["Br", "2c", 0.25, 0.25, 0.4583]]}}, "values": {"formation_energy_eV_per_atom": -0.599, "energy_above_hull_meV_per_atom": 0, "cohesive_energy_eV_per_atom": 3.2, "band_gap_eV": 4.88, "gap_is_direct": true, "least_direct_gap_eV": 4.88, "density_g_per_cm3": 2.52, "volume_Å3_per_atom": 10.74, "magnetic_order": "none", "dimensions_of_bonding": 0, "is_polar": false, "nearest_neighbours_Å": {"N–H": 1.03, "H–Br": 2.39}, "neighbours": {"N": "4 H at 1.03 Å", "H": "1 N at 1.03 Å, facing 1 Br at 2.39 Å (N–H···Br 179°)", "Br": "4 H at 2.39 Å"}, "lowest_mixture_of_other_formulas": [{"formula": "N2H7Br", "space_group": "Pbcn", "share_of_atoms": 0.556, "formation_energy_eV_per_atom": -0.499, "structure_is_from": "OQMD"}, {"formula": "NH4(HBr)Br", "space_group": "Imm2", "share_of_atoms": 0.444, "formation_energy_eV_per_atom": -0.507, "structure_is_from": "Alexandria"}], "energy_above_that_mixture_meV_per_atom": -97}, "measured": ["Measured on NH4Br (cubic, Pm-3m): density 2.436 g/cm³ (single crystal, 298 K).", "Measured on NH4Br (solid, Pm-3m): density 2.4314 g/cm³ (single crystal, 300 K).", "Measured on NH4Br (CsCl type, Pm-3m): density 2.4 g/cm³ (293 K).", "Measured on NH4Br (solid, Pm-3m): formation enthalpy -270.8 kJ/mol (298 K).", "Measured on NH4Br (solid, Pm-3m): formation enthalpy -271 kJ/mol (298 K).", "Measured: volume 11.70 Å³/atom (diffraction)."], "notes_on_the_results": {"notes": ["The strongest bonds, judged by their lengths, form separate NH₄ groups and single Br atoms, and the shortest contact between those is H–Br at 2.39 Å. Between atoms other than H it is N–Br at 3.42 Å.", "The formation energy is relative to N₂ molecules, H₂ molecules and solid Br₂.", "Another structure of this formula, a measured one (COD 1008127) in space group P-43m, is level with the crystal, and its volume is about 2% smaller.", "The relaxed crystal is itself among the listed phases, one from the Materials Project, and the Materials Project or the COD lists a sample in its space group.", "No moments survive from a start with parallel spins.", "The band gap is direct, at Γ."]}, "run_times": {"relaxation_and_ground_state": ["The learned potential PET-MAD, first guess at the structure, which DFT may not use (12 atoms): 9 s on 4 vCPUs (AMD EPYC).", "r²SCAN+rVV10 single point (12 atoms, 72 k-points, spin-polarised): 9 s on 4 vCPUs (Intel Xeon).", "r²SCAN+rVV10 relaxation (12 atoms, 72 k-points, 8 steps): 13 s on 4 vCPUs (Intel Xeon).", "r²SCAN+rVV10 relaxation (12 atoms, 300 k-points, 2 steps): 4 s on 16 vCPUs (Intel Xeon).", "r²SCAN+rVV10 single point with band energies, 2 runs (12 atoms, 72 k-points): 5 s (bands at 6 k-points) and 8 s (bands at 54 k-points) on 4 vCPUs (Intel Xeon).", "Together these used 4.0 vCPU-minutes."]}}